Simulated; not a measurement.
{"series": "A metal's adatom takes a ligand from the terrace and desorbs (the metal and its face: Ru on Ru(0001); the atoms of that element that it already has: 1; its other ligands, which are O atoms: 0; the atoms of that element on the cell's terrace: 1)", "what_changes": "the element that it takes", "about": "These values are gathered from the members' own records, and the series may have further members that aren't given here. A pair of members is compared in the methods that have both. The methods disagree on it if two put it in opposite orders, each by more than any stated margin, and it's otherwise too close to tell if one is within that margin. Signs are counted likewise. A percentage is null where the mean size is within the margin. Agreement between methods doesn't show that they're right.", "quantities": [{"quantity": "the barrier to the ligand's uptake, from the lowest earlier minimum, in eV", "methods_and_checks": ["Plane-wave PAW DFT on slabs in the DFT code, with no zero-point terms. A learned potential proposed the structures, r²SCAN+rVV10 converged them, and any other method is a single point on those. This sort of step hasn't been checked against measurements. In a related check of 14 measured bonds of H, O, Cl and I atoms to metals, r²SCAN+rVV10 overbound by a mean 12% (28% in the four with a halogen), where RPBE erred by 5%. RPBE has no dispersion term, so can put a state that dispersion binds, as it does a large adsorbed molecule, far too high. The methods' agreement is therefore also counted without it. Each member's path starts from just one arrangement. So a difference of several tenths of an eV, or as much as a barrier itself, may only reflect the side from which the ligand comes, or a missed path."], "members": [{"member": "O", "note": "Its own record lists a doubt. Its saddle is very loose, or another motion's. The barrier's saddle is that of the approach across the terrace, with the new bond's atoms still 3.0 Å apart. Its path ends 0.18 eV above the lowest adsorbed product found. The new bond forms over another saddle than the barrier's, which r²SCAN+rVV10 puts at +0.61 eV from the surface before the step.", "r²SCAN+rVV10": 0.78, "rev-vdW-DF2": 0.79, "RPBE": 1.05}, {"member": "F", "note": "Its own record lists a doubt. The barrier counts from before a move of 1.6 Å to the path's start, whose own saddle wasn't located.", "r²SCAN+rVV10": 0.55, "rev-vdW-DF2": 0.53, "RPBE": 0.53}, {"member": "Cl", "note": "Its own record lists a doubt. The barrier counts from before a move of 2.3 Å to the path's start, whose own saddle wasn't located. ", "r²SCAN+rVV10": 0.56, "rev-vdW-DF2": 0.59, "RPBE": 0.79}, {"member": "Br", "note": "Its own record lists a doubt. It counts from a form of the surface 0.22 eV below the prepared one. The barrier counts from before a move of 3.6 Å to the path's start, whose own saddle wasn't located. ", "r²SCAN+rVV10": 0.42, "rev-vdW-DF2": 0.46, "RPBE": 0.68}, {"member": "I", "note": "Its own record lists a doubt. One of its adsorbed product's ligands still sits in a hollow of the terrace. The barrier's saddle is that of the approach across the terrace, with the new bond's atoms still 4.2 Å apart. The new bond forms over another saddle than the barrier's, which r²SCAN+rVV10 puts at +0.19 eV from the surface before the step.", "r²SCAN+rVV10": 0.22, "rev-vdW-DF2": 0.21, "RPBE": 0.2}], "agreement": {"margin": 0.03, "all methods but RPBE": {"on_each_member's_sign": {"agree": 5, "disagree": 0}, "on_each_pair's_order": {"agree": 9, "disagree": 0, "too_close_to_tell": 1}}, "all methods": {"on_each_member's_sign": {"agree": 5, "disagree": 0}, "on_each_pair's_order": {"agree": 8, "disagree": 1, "too_close_to_tell": 1}}, "rev-vdW-DF2 against r²SCAN+rVV10": {"on_each_member's_sign": {"agree": 5, "disagree": 0}, "on_each_pair's_order": {"agree": 9, "disagree": 0, "too_close_to_tell": 1}, "mean_difference": 0.01, "mean_absolute_difference_as_percent_of_the_mean_size": 4.3, "mean_absolute_difference_in_changes_between_members_as_percent_of_their_mean_size": 12.7}, "RPBE against r²SCAN+rVV10": {"on_each_member's_sign": {"agree": 5, "disagree": 0}, "on_each_pair's_order": {"agree": 8, "disagree": 1, "too_close_to_tell": 1}, "mean_difference": 0.144, "mean_absolute_difference_as_percent_of_the_mean_size": 31.6, "mean_absolute_difference_in_changes_between_members_as_percent_of_their_mean_size": 68.3}}}, {"quantity": "the reaction energy of the ligand's uptake, to the lowest adsorbed product found, in eV", "methods_and_checks": ["Plane-wave PAW DFT on slabs in the DFT code, with no zero-point terms. A learned potential proposed the structures, r²SCAN+rVV10 converged them, and any other method is a single point on those. This sort of step hasn't been checked against measurements. In a related check of 14 measured bonds of H, O, Cl and I atoms to metals, r²SCAN+rVV10 overbound by a mean 12% (28% in the four with a halogen), where RPBE erred by 5%. RPBE has no dispersion term, so can put a state that dispersion binds, as it does a large adsorbed molecule, far too high. The methods' agreement is therefore also counted without it."], "members": [{"member": "O", "note": "Its own record lists a doubt.", "r²SCAN+rVV10": 0.34, "rev-vdW-DF2": 0.35, "RPBE": 0.67}, {"member": "F", "note": "Its own record lists a doubt. r²SCAN+rVV10 chose that product, and in rev-vdW-DF2 and RPBE the path's end is lower.", "r²SCAN+rVV10": 0.29}, {"member": "Cl", "note": "Its own record lists a doubt.", "r²SCAN+rVV10": 0.17, "rev-vdW-DF2": 0.22, "RPBE": 0.35}, {"member": "Br", "note": "Its own record lists a doubt. It counts from a form of the surface 0.22 eV below the prepared one.", "r²SCAN+rVV10": 0.19, "rev-vdW-DF2": 0.23, "RPBE": 0.39}, {"member": "I", "note": "Its own record lists a doubt. One of its adsorbed product's ligands still sits in a hollow of the terrace.", "r²SCAN+rVV10": 0.16, "rev-vdW-DF2": 0.08, "RPBE": 0.01}]}, {"quantity": "the desorption energy of the lowest adsorbed product found, in eV", "methods_and_checks": ["Plane-wave PAW DFT on slabs in the DFT code, with no zero-point terms. A learned potential proposed the structures, r²SCAN+rVV10 converged them, and any other method is a single point on those. This sort of step hasn't been checked against measurements. In a related check of 14 measured bonds of H, O, Cl and I atoms to metals, r²SCAN+rVV10 overbound by a mean 12% (28% in the four with a halogen), where RPBE erred by 5%. RPBE has no dispersion term, so can put a state that dispersion binds, as it does a large adsorbed molecule, far too high. The methods' agreement is therefore also counted without it."], "members": [{"member": "O", "note": "Its own record lists a doubt.", "r²SCAN+rVV10": 5.45, "rev-vdW-DF2": 4.97, "RPBE": 3.46}, {"member": "F", "note": "Its own record lists a doubt. r²SCAN+rVV10 chose that product, and in rev-vdW-DF2 and RPBE the path's end is lower.", "r²SCAN+rVV10": 3.98, "rev-vdW-DF2": 4.1, "RPBE": 2.74}, {"member": "Cl", "note": "Its own record lists a doubt.", "r²SCAN+rVV10": 5.05, "rev-vdW-DF2": 5.28, "RPBE": 3.58}, {"member": "Br", "note": "Its own record lists a doubt.", "r²SCAN+rVV10": 5.34, "rev-vdW-DF2": 5.54, "RPBE": 3.78}, {"member": "I", "note": "Its own record lists a doubt. One of its adsorbed product's ligands still sits in a hollow of the terrace.", "r²SCAN+rVV10": 6.1, "rev-vdW-DF2": 6.24, "RPBE": 4.21}], "agreement": {"margin": 0.03, "all methods but RPBE": {"on_each_member's_sign": {"agree": 5, "disagree": 0}, "on_each_pair's_order": {"agree": 8, "disagree": 2}}, "all methods": {"on_each_member's_sign": {"agree": 5, "disagree": 0}, "on_each_pair's_order": {"agree": 8, "disagree": 2}}, "rev-vdW-DF2 against r²SCAN+rVV10": {"on_each_member's_sign": {"agree": 5, "disagree": 0}, "on_each_pair's_order": {"agree": 8, "disagree": 2}, "mean_difference": 0.042, "mean_absolute_difference_as_percent_of_the_mean_size": 4.5, "mean_absolute_difference_in_changes_between_members_as_percent_of_their_mean_size": 32.3}, "RPBE against r²SCAN+rVV10": {"on_each_member's_sign": {"agree": 5, "disagree": 0}, "on_each_pair's_order": {"agree": 8, "disagree": 2}, "mean_difference": -1.63, "mean_absolute_difference_as_percent_of_the_mean_size": 31.4, "mean_absolute_difference_in_changes_between_members_as_percent_of_their_mean_size": 41.4}}}, {"quantity": "the reaction energy, to the product in the gas, in eV", "methods_and_checks": ["Plane-wave PAW DFT on slabs in the DFT code, with no zero-point terms. A learned potential proposed the structures, r²SCAN+rVV10 converged them, and any other method is a single point on those. This sort of step hasn't been checked against measurements. In a related check of 14 measured bonds of H, O, Cl and I atoms to metals, r²SCAN+rVV10 overbound by a mean 12% (28% in the four with a halogen), where RPBE erred by 5%. RPBE has no dispersion term, so can put a state that dispersion binds, as it does a large adsorbed molecule, far too high. The methods' agreement is therefore also counted without it."], "members": [{"member": "O", "note": "Its own record lists a doubt.", "r²SCAN+rVV10": 5.79, "rev-vdW-DF2": 5.32, "RPBE": 4.13}, {"member": "F", "note": "Its own record lists a doubt.", "r²SCAN+rVV10": 4.26, "rev-vdW-DF2": 4.57, "RPBE": 3.31}, {"member": "Cl", "note": "Its own record lists a doubt.", "r²SCAN+rVV10": 5.22, "rev-vdW-DF2": 5.5, "RPBE": 3.94}, {"member": "Br", "note": "Its own record lists a doubt. It counts from a form of the surface 0.22 eV below the prepared one.", "r²SCAN+rVV10": 5.53, "rev-vdW-DF2": 5.77, "RPBE": 4.18}, {"member": "I", "note": "Its own record lists a doubt. One of its adsorbed product's ligands still sits in a hollow of the terrace.", "r²SCAN+rVV10": 6.26, "rev-vdW-DF2": 6.32, "RPBE": 4.22}], "agreement": {"margin": 0.03, "all methods but RPBE": {"on_each_member's_sign": {"agree": 5, "disagree": 0}, "on_each_pair's_order": {"agree": 8, "disagree": 2}}, "all methods": {"on_each_member's_sign": {"agree": 5, "disagree": 0}, "on_each_pair's_order": {"agree": 8, "disagree": 2}}, "rev-vdW-DF2 against r²SCAN+rVV10": {"on_each_member's_sign": {"agree": 5, "disagree": 0}, "on_each_pair's_order": {"agree": 8, "disagree": 2}, "mean_difference": 0.084, "mean_absolute_difference_as_percent_of_the_mean_size": 5.0, "mean_absolute_difference_in_changes_between_members_as_percent_of_their_mean_size": 38.9}, "RPBE against r²SCAN+rVV10": {"on_each_member's_sign": {"agree": 5, "disagree": 0}, "on_each_pair's_order": {"agree": 9, "disagree": 1}, "mean_difference": -1.46, "mean_absolute_difference_as_percent_of_the_mean_size": 26.9, "mean_absolute_difference_in_changes_between_members_as_percent_of_their_mean_size": 56.0}}}]}